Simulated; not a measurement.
{"formula": "BaPtGa6", "space_group": "P4/mmm", "property": "relaxed structure and formation energy", "method": {"name": "r²SCAN", "program": "dft", "known_error": "On alloys and other crystals with few anions or none in our tests, it missed measured formation enthalpies by 0.05 eV per atom and volumes by 1.5% on average. Its competing phases and elements may have used one too. Put on one zero, their energies agreed within 0.13 meV per atom in nine of ten, but about one magnetic run in fifty ended in another state."}, "notes": ["A learned potential took the relaxation's first steps, and DFT finished it. No distortion of lower symmetry was looked for, except any that an order of spins or orbitals brings, so the crystal may be unstable against one.", "The values with spin–orbit coupling rest on a further run, with no atom moved. All the others leave it out.", "The hull is built from a list of measured and predicted phases of these elements, in the same method. Most of those were relaxed by a learned potential and then loosely by DFT, which in a few left the potential's cell as it was.", "In our tests the cohesive energies of 22 transition metals missed by 0.4 eV per atom on average, and a compound carries its elements' errors in proportion.", "The states at the Fermi level are averaged over about 0.1 eV.", "A label such as Ga1 counts that element's sites, in the structure's order.", "The formation energy is relative to bcc Ba, fcc Pt and α-Ga.", "Our list of phases has no other structure of this formula, so none was compared."], "values": {"formation_energy_eV_per_atom": -0.566, "energy_above_hull_meV_per_atom": 0, "cohesive_energy_eV_per_atom": 3.66, "band_gap_eV": 0.0, "states_at_fermi_level_per_eV_per_atom": 0.28, "unenhanced_sommerfeld_coefficient_mJ_per_K2_per_mol_of_atoms": 0.65, "density_g_per_cm3": 7.72, "volume_Å3_per_atom": 20.19, "magnetic_order": "none", "formation_energy_with_spin_orbit_eV_per_atom": -0.56, "band_gap_with_spin_orbit_eV": 0.0, "states_at_fermi_level_with_spin_orbit_per_eV_per_atom": 0.28, "dimensions_of_bonding": 3, "is_polar": false, "nearest_neighbours_Å": {"Ga–Ga": 2.57, "Pt–Ga": 2.6, "Ba–Ga": 3.41}, "neighbours": {"Ba": "16 Ga (8 at 3.41 and 8 at 3.52 Å)", "Pt": "8 Ga at 2.60 Å [cube]", "Ga1": "5 Ga (1 at 2.57 and 4 at 2.65 Å) and 4 Ba at 3.41 Å", "Ga2": "2 Pt at 2.60 Å, 7 Ga (2 at 2.65, 1 at 2.68 and 4 at 3.15 Å) and 2 Ba at 3.52 Å"}, "lowest_mixture_of_other_formulas": [{"formula": "BaGa4", "space_group": "I4/mmm", "share_of_atoms": 0.625, "formation_energy_eV_per_atom": -0.509, "structure_is_from": "the Materials Project"}, {"formula": "PtGa2", "space_group": "Fm-3m", "share_of_atoms": 0.375, "formation_energy_eV_per_atom": -0.63, "structure_is_from": "the Materials Project"}], "energy_above_that_mixture_meV_per_atom": -11}, "structure": {"cell": {"a": 4.461, "c": 8.118}, "sites": [["Ba", "1a", 0, 0, 0], ["Pt", "1b", 0, 0, 0.5], ["Ga", "2h", 0.5, 0.5, 0.1581], ["Ga", "4i", 0, 0.5, 0.335]], "relaxed_in": "r²SCAN", "before_relaxation": {"source": "a calculated one from the Open Quantum Materials Database", "space_group": "P4/mmm", "cell": {"a": 4.501, "c": 8.198}, "sites": [["Ba", "1a", 0, 0, 0], ["Pt", "1b", 0, 0, 0.5], ["Ga", "2h", 0.5, 0.5, 0.1564], ["Ga", "4i", 0, 0.5, 0.3342]]}}, "notes_on_the_results": {"notes": ["The relaxed crystal is itself among the listed phases, one from OQMD.", "No moments survive from a start with parallel spins."]}, "run_times": {"relaxation_and_ground_state": ["The learned potential PET-MAD, first guess at the structure, which DFT may not use (8 atoms): 14 s on 4 vCPUs (AMD EPYC).", "r²SCAN single point, 4 runs (8 atoms): from 9 s (75 k-points, spin-polarised) to 14 s (512 k-points) on 4 vCPUs (AMD EPYC), summing to 44 s.", "r²SCAN relaxation (8 atoms, 216 k-points, 6 steps): 15 s on 4 vCPUs (AMD EPYC).", "r²SCAN single point with band energies (8 atoms, 294 k-points, bands at 148 k-points): 30 s on 4 vCPUs (AMD EPYC).", "r²SCAN single point with density of states (8 atoms, 128 k-points, 1,024-point k-mesh for the density of states): 24 s on 4 vCPUs (AMD EPYC).", "r²SCAN+SOC single point with density of states (8 atoms, 128 k-points, 1,024-point k-mesh for the density of states): 20 s on 16 vCPUs (AMD EPYC).", "Together these used 14 vCPU-minutes."]}}